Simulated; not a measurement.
{"step": "CH3C(CH3)OH* → CH3C(CH3)O* + H*", "face": "Pt(111)", "about": "Part of a network of reactions for the thermal atomic layer deposition of Pt on itself. The slab was cut from the crystal at rev-vdW-DF2's lattice (a = 3.954 Å), and is 6.8 Å thick, with its lowest 50% of atoms held. In rev-vdW-DF2's tests of this slab with Cl, CO and an adatom, a finer k-mesh than the energies' moved an energy of adsorption by up to 0.02 eV (1.5%), a wider cell (where the site was the same) by 0.03 eV (1.7%), and more held layers by 0.04 eV (2.7%), where the percentages are of those energies' mean size.", "method": "Plane-wave PAW DFT in our DFT code. rev-vdW-DF2 made the structures and vibrations, from starts that learned potentials proposed, and r²SCAN+rVV10, optB88-vdW and RPBE are single points on those structures. optB88-vdW is close kin to rev-vdW-DF2, so their agreement shows little, and RPBE has no dispersion, so it binds large fragments too weakly. A star marks what is adsorbed. Each fragment is alone in its cell on a clean face, where a film that grows is crowded and rough. Energies are electronic, with no zero-point energy unless they say so. The slab is Pt76, with its lowest 38 atoms held, in a cell of 1.29 nm² by 25 Å, with a dipole correction. Its k-mesh is 2×2 shifted for structures and 3×3 shifted for energies, which are extrapolated from a Gaussian smearing of 0.2 eV. Each energy had a search for lower electronic states. rev-vdW-DF2's also tested for a magnet, and the other methods have spin only where it found one. Wavenumbers are with the slab held still, so by the reduced mass the stretch of a bond to one of its atoms is too low, by up to about half where that atom is much the lighter. Reactants and products are each at their lowest found, and apart, from runs that aren't among those timed here. Atoms count as bonded within 1.22 times the sum of their covalent radii plus 0.1 Å, and hollows of different stacking aren't told apart.", "search": "The learned potential PET-MAD began 18 scans and 40 guesses with the bonds half made, and refined the lowest, which it also tried at 24 other places. Another learned potential climbed from 32 copies of the lowest tops. DFT tried 3 of the lowest paths, and a lower one may exist. Moves between sites and conformers are taken to be faster than the step. One calculator jumped between all these structures, which is the likely cause of any warning on its trajectory's energy.", "known_errors": ["Against 15 barriers of small molecules on Ru, Rh, Ir and NiAl, derived from measurements (three are those of functionals that match molecular beams, one of them RPBE), the mean absolute error was 0.41 eV (46% of the mean size) in rev-vdW-DF2, 0.50 (55%) in r²SCAN+rVV10, 0.35 (39%) in optB88-vdW and 0.16 (18%) in RPBE. On average rev-vdW-DF2 put the 7 from the gas 0.56 eV (77%) too low, the 5 splittings on the surface 0.29 eV (31%) too low and the 3 recombinations 0.28 eV (22%) too high. In rev-vdW-DF2, 29 differences between them of over 0.2 eV (0.87 on average) were 58% off, and 86% had the right sign. So rev-vdW-DF2 missed our pass mark (0.2 eV and 25%, with differences under 50% off and 85% right in sign). RPBE met it. Trends between faces are barely tested. No measured case had a halogen, a precursor or a large ligand, or was on Mo or a silicide.", "A random 162 steps were searched again on PET-MAD alone, about three times as hard and from another seed. In rev-vdW-DF2 its top was over 0.1 eV lower (about 14% of a typical barrier) in 24, and that much higher in 11. Only 10 of the lower ones were converged saddles that lead to the products, and those were at most 0.5 eV lower.", "As a test of the program alone, VASP made r²SCAN+rVV10 single points on the same structures for 1099 steps of smaller fragments without spin. Its barriers differed from our DFT code's by a mean 0.004 eV (0.6% of their mean size), and by at most 0.03."], "outcome": "The top is a saddle that was converged on DFT's forces, with a negative curvature along its mode. DFT relaxations from its two sides gave the structures before and after it. Those could stop at 0.05 eV/Å, so either may be a shelf and no true minimum.", "top_above_the_reactants_eV": {"optB88-vdW": 0.79, "RPBE": 0.93}, "reaction_energy_eV": {"rev-vdW-DF2": 0.14, "r²SCAN+rVV10": 0.11, "optB88-vdW": 0.19, "RPBE": -0.08, "range": "0.27 eV, 208% of their mean size (0.08 eV without RPBE)", "signs": "differ, but only by RPBE's"}, "rates": {"about": "By transition-state theory, at kT/h over the highest in free energy of the top and the two sides, with no tunnelling, diffusion or count of equivalent paths. Where two fragments meet, a constant is per site, and is to be multiplied by both coverages. The adsorbate's atoms vibrate harmonically on a rigid slab, with imaginary modes and those under 50 cm⁻¹ raised to that, which understates the entropy of what is loosely bound.", "°C": [200, 300, 400], "forward": {"rev-vdW-DF2_zero_point_change_to_the_top_eV": -0.17, "rev-vdW-DF2_prefactor_over_the_top_at_300_°C_per_s": "1.3e+12", "log10_rate_constant_per_s": {"rev-vdW-DF2": [6.0, 7.1, 7.9], "r²SCAN+rVV10": [6.0, 7.1, 7.9], "optB88-vdW": [5.5, 6.7, 7.5], "RPBE": [4.1, 5.5, 6.5], "range": [1.9, 1.6, 1.4], "range_without_RPBE": [0.5, 0.4, 0.4]}}, "backward": {"rev-vdW-DF2_zero_point_change_to_the_top_eV": 0.01, "rev-vdW-DF2_prefactor_over_the_top_at_300_°C_per_s": "1.3e+11", "log10_rate_constant_per_s": {"rev-vdW-DF2": [4.6, 5.7, 6.5], "r²SCAN+rVV10": [4.3, 5.5, 6.3], "optB88-vdW": [4.6, 5.7, 6.5], "RPBE": [0.3, 2.2, 3.5], "range": [4.3, 3.5, 3.0], "range_without_RPBE": [0.3, 0.2, 0.2]}}}, "in_rev-vdW-DF2": {"apart": {"CH3C(CH3)OH*": "C to 1 Pt", "CH3C(CH3)O*": "O to 1 Pt", "H*": "H to 3 Pt"}, "along_the_path": {"before": {"eV_against_the_top_on_the_structures_mesh": -0.76, "parting_O10–H11_Å": 0.98, "bonded": "C to 1 Pt"}, "top": {"eV_against_the_top_on_the_structures_mesh": 0.0, "parting_O10–H11_Å": 1.58, "bonded": "C to 1 Pt; O to 1 Pt; H to 1 Pt"}, "after": {"eV_against_the_top_on_the_structures_mesh": -0.18, "parting_O10–H11_Å": 2.82, "bonded": "C to 1 Pt; O to 1 Pt; H to 1 Pt"}}, "at_the_top": {"bonds_to_the_slab_Å": {"C5–Pt(s)": [2.17], "O10–Pt(s)": [2.19], "H11–Pt(s)": [1.63]}, "own_bonds_Å": {"C1–C5": 1.52, "C5–C6": 1.52, "C5–O10": 1.37}, "bader_charge_e": -0.01, "bader_charges_e": {"C1": 0.02, "C5": 0.52, "C6": 0.01, "O10": -0.91}, "work_function_eV": {"clean": 5.95, "with_it": 5.41}, "d_band_centre_of_the_bonded_atoms_when_clean_eV": -2.18, "largest_move_of_a_slab_atom_Å": 0.2, "wavenumbers_cm-1": "479i 91 110 176 217 229 238 265 321 390 472 540 728 768 887 939 943 1017 1140 1160 1328 1343 1374 1397 1416 1417 1554 2825 2916 2933 2991 3016 3029", "structure_Å": "C1 0.00 0.00 3.02; H2 -0.82 0.73 3.05; H3 -0.37 -0.95 2.60; H4 0.34 -0.19 4.05; C5 1.18 0.55 2.23; C6 1.69 1.86 2.80; H7 2.01 1.69 3.85; H8 0.91 2.64 2.80; H9 2.57 2.24 2.25; O10 2.19 -0.37 2.09; H11 1.43 -1.61 1.47; Pt(s) 0.51 0.82 0.19; Pt(s) 3.09 -0.29 0.10; Pt(s) 0.80 -2.04 0.04"}}, "run_times": ["a search for a fragment's poses with the learned potential PET-MAD (87 atoms): 541 s on 16 vCPUs (AMD EPYC).", "a search for a step's saddles with the learned potential PET-MAD (87 atoms): 1,645 s on 16 vCPUs (Intel Xeon).", "rev-vdW-DF2 search for a saddle and its ends in our DFT code, with the learned potential PET-MAD choosing the steps, 2 runs (87 atoms): 266 to 1,029 s each on 16 vCPUs (AMD EPYC).", "rev-vdW-DF2 relaxation of a slab in our DFT code (76 atoms): 85 s on 16 vCPUs (Intel Xeon).", "rev-vdW-DF2 single point on a slab in our DFT code, with a search for lower electronic states, 3 runs (76 to 87 atoms): 26 to 504 s each on 16 vCPUs (AMD EPYC).", "r²SCAN+rVV10 single point on a slab in our DFT code, with a search for lower electronic states, 2 runs (76 to 87 atoms): 201 to 892 s each on 16 vCPUs (AMD EPYC, Intel Xeon).", "optB88-vdW single point on a slab in our DFT code, with a search for lower electronic states, 2 runs (76 to 87 atoms): 106 to 129 s each on 16 vCPUs (AMD EPYC, Intel Xeon).", "RPBE single point on a slab in our DFT code, with a search for lower electronic states, 2 runs (76 to 87 atoms): 88 to 161 s each on 16 vCPUs (Intel Xeon).", "searches for saddles and their ends with a learned potential, and not DFT (87 atoms): 22 s on one shared H100.", "rev-vdW-DF2 force constants of an adsorbate by finite differences in our DFT code, 2 runs (87 atoms): 1,654 to 1,840 s each on 16 vCPUs (Intel Xeon)."]}